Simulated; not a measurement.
{"step": "Si2H6* → 2 SiH3*", "covered_by": "O*, 12 in the cell, or 10.7 a nm²", "face": "Mo(110)", "about": "Part of a network of reactions for the thermal atomic layer deposition of Mo on itself. The slab was cut from the crystal at rev-vdW-DF2's lattice (a = 3.149 Å), and is 6.7 Å thick, with its lowest 50% of atoms held. In rev-vdW-DF2's tests of this slab with Cl, CO and an adatom, a finer k-mesh than the energies' moved an energy of adsorption by up to 0.03 eV (1.5%), a wider cell (where the site was the same) by 0.02 eV (0.8%), and more held layers by 0.02 eV (0.9%), where the percentages are of those energies' mean size. ", "method": "Plane-wave PAW DFT in our DFT code. rev-vdW-DF2 made the structures and vibrations, from starts that learned potentials proposed, and r²SCAN+rVV10, optB88-vdW and RPBE are single points on those structures. optB88-vdW is close kin to rev-vdW-DF2, so their agreement shows little. RPBE has no dispersion, so it binds large fragments too weakly, to the slab and to each other. A star marks what is adsorbed. Energies are electronic, with no zero-point energy unless they say so. PET-MAD ran with D3 dispersion. The slab is Mo64, with its lowest 32 atoms held, in a cell of 1.12 nm² by 22.5 Å, with a dipole correction. Its k-mesh is 2×2 shifted for structures and 3×3 for energies, which are extrapolated from a Gaussian smearing of 0.2 eV. Each energy had a search for lower electronic states. rev-vdW-DF2's also tested for a magnet, and the other methods have spin only where it found one. In a bond or a structure the slab's atoms are marked (s) and the layer's (l), and z is from the slab's highest atom under the layer alone. Atoms count as bonded within 1.22 times the sum of their covalent radii plus 0.1 Å, and hollows of different stacking aren't told apart. Wavenumbers are with the slab held still, so by the reduced mass the stretch of a bond to one of its atoms is too low, by up to about half where that atom is much the lighter. The layer is held still too, so the stretch of a heavy atom's bond to one of its light atoms can be several times too low. The layer's copies are spectators, and whatever the equation names is added to them. Every structure has that same count, which stay whole on the slab but are arranged anew, and its energy is taken against the layer alone, as its own search arranged it, which needn't be the lowest way. What is added can squeeze the spectators into the rest of a small cell, which can cost more than on a wide face at this coverage. Only a metal atom that is added, bare or in a complex, may bond to spectators, and not if one of its ligands is their like. Any other bond to one counts as another species, and so as another step. Whether such a layer would form, or last at a process's temperature, isn't tested here. Each reactant and product is at its lowest found, in a cell of its own with the whole layer. But Si2H6* was sought by landing the free molecule, so a lower form may lie behind a barrier. A path may pass through such a form, and the values still count from the given one.", "the_layer_alone_in_rev-vdW-DF2": {"copies_by_their_bonds": {"O to 3 Mo": 11, "O to 4 Mo": 1}}, "search": "The learned potential PET-MAD began 18 scans and 40 guesses with the bonds half made, tried tops in 48 further arrangements of the spectators, and refined the lowest. DFT tried 2 of its lowest paths, and a lower one may exist. Moves between sites, of the spectators too, are taken to be faster than the step.", "known_errors": ["Against 15 barriers of small molecules on Ru, Rh, Ir and NiAl, derived from measurements (three are those of functionals that match molecular beams, one of them RPBE), the mean absolute error was 0.41 eV (46% of the mean size) in rev-vdW-DF2, 0.50 (55%) in r²SCAN+rVV10, 0.35 (39%) in optB88-vdW and 0.16 (18%) in RPBE. On average rev-vdW-DF2 put the 7 from the gas 0.56 eV (77%) too low, the 5 splittings on the surface 0.29 eV (31%) too low and the 3 recombinations 0.28 eV (22%) too high. In rev-vdW-DF2, 29 differences between them of over 0.2 eV (0.87 on average) were 58% off, and 86% had the right sign. So rev-vdW-DF2 missed our pass mark (0.2 eV and 25%, with differences under 50% off and 85% right in sign). RPBE met it. Trends between faces are barely tested. No measured case had a halogen, a precursor or a large ligand, or was on Mo or a silicide.", "That check is of clean faces. Among spectators only two values were checked, water's binding among O on Ru and CO's barrier to burning among O on Rh (with 0.44 of a layer, against the measured 0.5), and the mean absolute error was 0.18 eV (20% of the mean size) in rev-vdW-DF2, 0.33 (37%) in r²SCAN+rVV10, 0.18 (21%) in optB88-vdW and 0.27 (30%) in RPBE. These are too few for a pass.", "A lower arrangement may exist. A fragment that is no step's reactant has seldom had such a start.", "Of 161 random states and tops on covered faces, a search twice as long from another seed found one lower by over 0.1 eV for 29 (18%), by 1.12 eV at most, and only a higher one for 25. It found one for 1 of the 2 that had none.", "In 14 random cases with no spin in the narrower cells, VASP's r²SCAN+rVV10 gave the saddles' heights over their two ends within 0.008 eV of this program's on average (1.0% of their mean size), and 0.04 eV at worst."], "outcome": "The top is a saddle that was converged on DFT's forces, with a negative curvature along its mode. DFT relaxations from its two sides gave the structures before and after it. Those could stop at 0.05 eV/Å, so either may be a shelf and no true minimum.", "top_above_the_reactants_eV": {"covered": {"rev-vdW-DF2": 0.58, "r²SCAN+rVV10": 0.64, "optB88-vdW": 0.57, "RPBE": 0.63, "range": "0.07 eV, 12% of their mean size (0.07 eV without RPBE)"}}, "top_above_the_free_molecule_eV": {"covered": {"r²SCAN+rVV10": -0.68, "optB88-vdW": -0.34, "RPBE": 0.94, "signs": "differ, but only by RPBE's"}}, "top_above_the_products_eV": {"covered": {"rev-vdW-DF2": 2.11, "r²SCAN+rVV10": 2.32, "optB88-vdW": 1.77, "RPBE": 2.19, "range": "0.55 eV, 26% of their mean size (0.55 eV without RPBE)"}}, "reaction_energy_eV": {"covered": {"rev-vdW-DF2": -1.53, "r²SCAN+rVV10": -1.68, "optB88-vdW": -1.2, "RPBE": -1.55, "range": "0.48 eV, 32% of their mean size (0.48 eV without RPBE)", "signs": "agree"}}, "entrance": "PET-MAD pressed the molecule through the layer onto the slab and lifted it off in several ways, and DFT relaxed only the highest point of the lowest one or two, with the height of its centre held and springs that keep its bonds from stretching far, which can raise it. A point whose layer then moved by over 0.8 Å is passed over, so the easiest way in may be lower. It lay 2.6 Å from the slab, and at -0.42 eV against the free molecule in rev-vdW-DF2. So no clear barrier over the gas was seen, but the potential may hide one further in. The layer moved by up to 0.4 Å in that relaxation, so a point further in may lie higher.", "rates": {"about": "By transition-state theory, at kT/h over the highest in free energy of the top and the two sides, with no tunnelling, diffusion or count of equivalent paths. Where two fragments meet, a constant is per site, and is to be multiplied by both coverages. The adsorbate's atoms vibrate harmonically on a rigid slab, with imaginary modes and those under 50 cm⁻¹ raised to that, which understates the entropy of what is loosely bound. They leave out the layer's own vibrations and the entropy of its arrangements.", "°C": [200, 300, 400], "forward": {"rev-vdW-DF2_zero_point_change_to_the_top_eV": -0.03, "rev-vdW-DF2_prefactor_over_the_top_at_300_°C_per_s": "6.3e+12", "log10_rate_constant_per_s": {"rev-vdW-DF2": [6.9, 8.0, 8.7], "r²SCAN+rVV10": [6.2, 7.4, 8.2], "optB88-vdW": [7.0, 8.1, 8.8], "RPBE": [6.3, 7.5, 8.3], "range": [0.8, 0.7, 0.6], "range_without_RPBE": [0.8, 0.7, 0.6]}}, "backward": {"rev-vdW-DF2_zero_point_change_to_the_top_eV": 0.16, "rev-vdW-DF2_prefactor_over_the_top_at_300_°C_per_s": "8.6e+12", "log10_rate_constant_per_s": {"rev-vdW-DF2": [-11.3, -7.1, -4.1], "r²SCAN+rVV10": [-13.5, -8.9, -5.7], "optB88-vdW": [-7.7, -4.1, -1.6], "RPBE": [-12.1, -7.7, -4.7], "range": [5.8, 4.8, 4.1], "range_without_RPBE": [5.8, 4.8, 4.1]}}, "from_the_gas": {"about": "Of an ideal gas that is trapped at every collision, and then either leaves or takes this step, on 15 sites a nm². It assumes a free way to where the path begins, which may be a ready hole in the layer, so the real chance may be orders of magnitude lower.", "collisions_per_site_and_s_at_10_Pa": [10000.0, 9300.0, 8600.0], "log10_chance_per_collision_if_the_way_in_is_free": {"rev-vdW-DF2": [-0.2, -0.8, -1.3], "r²SCAN+rVV10": [0.0, -0.1, -0.3], "optB88-vdW": [-1.8, -2.3, -2.6], "RPBE": [-15.4, -13.5, -12.2], "range": [15.4, 13.4, 11.9], "range_without_RPBE": [1.8, 2.2, 2.3]}}}, "in_rev-vdW-DF2": {"apart": {"Si2H6*": "Si to 3 Mo; H to 1 Mo (×2); Si to 2 Mo", "SiH3*": "Si to 4 Mo; H to 2 Mo (×2)"}, "along_the_path": {"before": {"eV_against_the_top_on_the_structures_mesh": -0.58, "parting_Si1–Si5_Å": 2.79, "bonded": "Si to 3 Mo; H to 1 Mo (×2); Si to 2 Mo"}, "top": {"eV_against_the_top_on_the_structures_mesh": 0.0, "parting_Si1–Si5_Å": 3.52, "bonded": "Si to 3 Mo; H to 1 Mo (×2); Si to 4 Mo"}, "after": {"eV_against_the_top_on_the_structures_mesh": -0.38, "parting_Si1–Si5_Å": 4.2, "bonded": "Si to 3 Mo (×2); H to 1 Mo (×2)"}}, "at_the_top": {"bonds_to_the_slab_Å": {"Si1–Mo(s)": [2.62, 2.84, 3.01], "H4–Mo(s)": [2.01], "Si5–Mo(s)": [2.51, 2.96, 3.02, 3.15], "H7–Mo(s)": [1.92]}, "own_bonds_Å": {"Si1–H2": 1.49, "Si1–H3": 1.49, "Si1–H4": 1.56, "Si5–H6": 1.5, "Si5–H7": 1.62, "Si5–H8": 1.49}, "bader_charge_e": -0.13, "bader_charges_e": {"Si1": 1.73, "H2": -0.6, "H3": -0.6, "H4": -0.59, "Si5": 1.7, "H6": -0.59, "H7": -0.56, "H8": -0.62}, "work_function_eV": {"the_layer_alone": 5.94, "with_it": 5.62}, "wavenumbers_cm-1": "172i 129 150 173 246 270 298 371 390 474 536 601 680 818 905 931 1039 1196 1474 1851 2114 2137 2149 2167", "to_the_nearest_spectators_Å": ["H4–O(l) 2.26", "Si5–O(l) 2.71", "Si1–O(l) 3.11"], "structure_Å": "Si1 0.00 0.00 2.19; H2 -1.07 -0.30 3.18; H3 1.18 0.58 2.90; H4 0.47 -1.45 1.87; Si5 -2.57 2.41 2.04; H6 -3.89 2.56 2.72; H7 -2.08 3.91 1.69; H8 -1.63 1.96 3.11; Mo(s) -0.04 -1.72 -0.06; Mo(s) -1.08 0.82 -0.05; Mo(s) 1.59 1.07 -0.12; Mo(s) -1.93 3.42 -0.17; Mo(s) -4.73 3.30 -0.07; Mo(s) -3.79 0.82 -0.14; O(l) 1.61 -3.07 0.79; O(l) -2.55 -0.14 1.12; O(l) 2.92 0.18 1.12"}}, "notes": ["In RPBE the reactant lies above the free molecule at this structure, so barriers and rates from that state mean little there."], "doubts": ["Some of these results are doubtful; see the notes after them."], "notes_on_the_results": {"doubts": ["In rev-vdW-DF2 1 of 7 starts of Si2H6* didn't stay as they were. The lowest of those became SiH3SiH2* + H*, 0.39 eV below the given state, which may be short-lived.", "On PET-MAD 23 of 56 starts of Si2H6* broke up, so it may split where it reaches the slab, as most of those starts put it in a ready hole in the layer. Its state is only the lowest that stayed whole.", "In rev-vdW-DF2 4 of 5 starts of SiH3* didn't stay as they were. The lowest of those became SiH* + 2 H*, 0.21 eV below the given state, which may be short-lived."]}, "run_times": ["a search for a fragment's layers with the learned potential PET-MAD (89 atoms): 1,288 s on 16 vCPUs (AMD EPYC).", "anneals by molecular dynamics, and relaxations with a learned potential, and not DFT (76 atoms): 125 s on one shared H100.", "relaxations with a learned potential, and not DFT (76 atoms): 2 s on one shared H100.", "rev-vdW-DF2 relaxation of a slab in our DFT code, 5 runs (76 atoms): 40 to 110 s each on 16 vCPUs (AMD EPYC, Intel Xeon).", "rev-vdW-DF2 single point on a slab in our DFT code, with a search for lower electronic states, 3 runs (76 to 84 atoms): 17 to 303 s each on 16 vCPUs (AMD EPYC).", "a search for a fragment's poses with the learned potential PET-MAD (72 atoms): 119 s on 16 vCPUs (AMD EPYC).", "a search for a fragment's poses among spectators with the learned potential PET-MAD (84 atoms): 536 s on 16 vCPUs (Intel Xeon).", "a search for a step's saddles with the learned potential PET-MAD (84 atoms): 1,565 s on 16 vCPUs (AMD EPYC).", "rev-vdW-DF2 search for a saddle and its ends in our DFT code, with the learned potential PET-MAD choosing the steps (84 atoms): 884 s on 16 vCPUs (AMD EPYC).", "r²SCAN+rVV10 single point on a slab in our DFT code, with a search for lower electronic states, 2 runs (76 to 84 atoms): 117 to 337 s each on 16 vCPUs (AMD EPYC, Intel Xeon).", "optB88-vdW single point on a slab in our DFT code, with a search for lower electronic states, 2 runs (76 to 84 atoms): 35 to 172 s each on 16 vCPUs (AMD EPYC, Intel Xeon).", "RPBE single point on a slab in our DFT code, with a search for lower electronic states, 2 runs (76 to 84 atoms): 31 to 67 s each on 16 vCPUs (AMD EPYC, Intel Xeon).", "rev-vdW-DF2 force constants of an adsorbate by finite differences in our DFT code, 2 runs (84 atoms): 295 to 544 s each on 16 vCPUs (AMD EPYC)."]}